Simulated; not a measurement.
{"formula": "YPd15Bi4", "space_group": "P4/mmm", "property": "Bader charges", "method": {"name": "r²SCAN, with Bader's analysis of the density", "program": "our DFT code", "known_error": "In our tests on over 100 crystals, our DFT code's and VASP's mean charges of an element differed by 0.01 e in the median, and by about 0.3 e at most, in perchlorates, where our DFT code's match a calculation with all the electrons."}, "notes": ["Sites are numbered by element in the order of the structure's list, and are given only where an element's atoms differ by 0.05 e or more.", "A Bader charge is not an oxidation state: in a salt it's usually smaller, and in an alloy it also counts how the atoms share the space.", "Our own script averages the atoms' charges, and gives any maximum of the density on a bond between two like atoms of a non-metal or metalloid to those atoms.", "Electrons between the atoms, as in an electride, count as an atom's unless the density has a maximum there.", "The values leave out spin–orbit coupling."], "values": {"mean_charges_e": {"Y": 1.75, "Pd": -0.29, "Bi": 0.66}, "charges_of_unlike_sites_e": {"Pd1": -0.55, "Pd2": -0.22, "Pd3": -0.23, "Pd4": -0.21, "Pd5": -0.41, "Pd6": -0.22}, "mean_basin_volumes_Å3": {"Y": 13.2, "Pd": 17.1, "Bi": 18.9}}, "structure": {"cell": {"a": 4.111, "c": 20.377}, "sites": [["Y", "1a", 0, 0, 0], ["Pd", "1c", 0.5, 0.5, 0], ["Pd", "2e", 0, 0.5, 0.5], ["Pd", "2h", 0.5, 0.5, 0.2021], ["Pd", "2h", 0.5, 0.5, 0.4], ["Pd", "4i", 0, 0.5, 0.1002], ["Pd", "4i", 0, 0.5, 0.2999], ["Bi", "2g", 0, 0, 0.1986], ["Bi", "2g", 0, 0, 0.3996]], "relaxed_in": "r²SCAN", "starting_structure": "a calculated one from the Alexandria database"}, "ground_state": {"method": "r²SCAN", "program": "our DFT code", "energy_above_hull_meV_per_atom": 19, "magnetic_order": "none"}, "run_times": {"this_property": ["Our DFT code, r²SCAN single point with Bader charges (20 atoms, 676 k-points): 63 s on 16 vCPUs (Intel Xeon)."]}}